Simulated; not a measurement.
{"formula": "LiZnInCl6", "space_group": "P-31c", "property": "orbital make-up of the electronic states", "method": {"name": "r²SCAN, with Löwdin's projections of the states", "program": "our DFT code", "known_error": "In our tests on 61 crystals, our DFT code and VASP agreed within 0.05 eV on a centre and 1 point on a share nine times in ten, but another choice of orbitals often changes a share by 10 to 60% of itself, and typically moves a centre by 0.1 eV, or by 0.3 for an early metal's d and 0.7 for a metal's p."}, "notes": ["Our DFT code projects the states on free atoms' orbitals, made orthogonal by Löwdin's method, and our own script averages over energy, so counts and shares are approximate.", "A shell's centre is the mean energy of the middle 80% of its filled states, over all its element's atoms, and its marks are the means around their 10% and 90% points. Its count includes its share of the bonds, so a formally empty shell has one too.", "In our tests against measurement (in arXiv:1505.05245 and arXiv:2007.11150), r²SCAN put the d states of Zn and Cd 1.6 to 3.2 eV too high.", "Energies are from the valence-band top, and states are counted down to −17 eV. A shell may have gaps between its marks, so its centre is a mean and needn't be a level. Weight in a distant band can pull a mark far out, and the centre too.", "The shares of the highest filled and the lowest empty state are means over any states that are degenerate with them. Those within 0.3 eV can differ, since a flatter band nearby can outweigh that state.", "The rest of the states lies in shells that aren't named, such as most elements' outer s, or in no orbital, as between the atoms. Most metals' empty p shells aren't projected on, so their neighbours' counts and shares take in part of that weight.", "These states are calculated without spin–orbit coupling, which would split In 5p.", "The remaining notes are on the crystal's structure and ground state.", "The gap of a halide in r²SCAN is typically 25 to 35% too narrow, by our tests."], "structure": {"cell": {"a": 6.303, "c": 11.689}, "sites": [["Li", "2b", 0, 0, 0], ["Zn", "2c", "1/3", "2/3", 0.25], ["In", "2d", "2/3", "1/3", 0.25], ["Cl", "12i", 0.0081, 0.3511, 0.1294]], "relaxed_in": "r²SCAN", "starting_structure": "a calculated one from the Alexandria database"}, "values": {"filled_shells": {"Zn 3d": {"electrons_per_atom": 10.0, "centre_eV": -4.79, "lower_mark_eV": -5.0, "upper_mark_eV": -3.7}, "In 5s": {"electrons_per_atom": 0.8, "centre_eV": -6.04, "lower_mark_eV": -14.3, "upper_mark_eV": -4.1}, "In 5p": {"electrons_per_atom": 1.4, "centre_eV": null, "lower_mark_eV": null, "upper_mark_eV": -1.8}, "Cl 3p": {"electrons_per_atom": 5.5, "centre_eV": -1.39, "lower_mark_eV": -3.6, "upper_mark_eV": -0.2}}, "shares_within_0.3_eV_of_the_valence_band_top_percent": {"Cl 3p": 97, "Zn 3d": 2, "the rest": 1}, "shares_within_0.3_eV_of_the_conduction_band_bottom_percent": {"In 5s": 47, "Cl 3p": 30, "the rest": 23}, "shares_of_the_highest_filled_state_percent": {"Cl 3p": 100}, "shares_of_the_lowest_empty_state_percent": {"In 5s": 40, "Cl 3p": 22, "the rest": 38}}, "ground_state": {"method": "r²SCAN", "program": "our DFT code", "energy_above_hull_meV_per_atom": 31, "magnetic_order": "none"}, "notes_on_the_results": {"notes": ["Part of In 5p lies far down, among the s bands, which pull its lower mark down to −13.9 eV, and can pull its centre too, which comes out at −7.27 eV, so neither is given as a value."]}, "run_times": {"this_property": ["Our DFT code, r²SCAN single point with density of states (18 atoms, 75 k-points, 500-point k-mesh for the density of states): 18 s on 16 vCPUs (Intel Xeon)."]}}